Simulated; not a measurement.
{"formula": "C14H13ClO4", "space_group": "P-1", "property": "orbital make-up of the electronic states", "method": {"name": "r²SCAN+rVV10, with Löwdin's projections of the states", "program": "our DFT code", "known_error": "In our tests on 61 crystals, our DFT code and VASP agreed within 0.05 eV on a centre and 1 point on a share nine times in ten, but another choice of orbitals often changes a share by 10 to 60% of itself, and typically moves a centre by 0.1 eV, or by 0.3 for an early metal's d and 0.7 for a metal's p."}, "notes": ["Our DFT code projects the states on free atoms' orbitals, made orthogonal by Löwdin's method, and our own script averages over energy, so counts and shares are approximate.", "A shell's centre is the mean energy of the middle 80% of its filled states, over all its element's atoms, and its marks are the means around their 10% and 90% points. Its count includes its share of the bonds, so a formally empty shell has one too.", "What a shell has below the lowest energy that is counted, as in the 2s bands of N, O and F, is left out, so its count can be short.", "Energies are from the valence-band top, and states are counted down to −12 eV. A shell may have gaps between its marks, so its centre is a mean and needn't be a level. Weight in a distant band can pull a mark far out, and the centre too.", "The shares of the highest filled and the lowest empty state are means over any states that are degenerate with them. Those within 0.3 eV can differ, since a flatter band nearby can outweigh that state.", "The rest of the states lies in shells that aren't named, such as most elements' outer s, or in no orbital, as between the atoms.", "The remaining notes are on the crystal's structure and ground state.", "In a crystal of molecules, the gap in r²SCAN+rVV10 was typically 35 to 45% narrower than by G₀W₀ in our tests."], "values": {"filled_shells": {"C 2p": {"electrons_per_atom": 2.7, "centre_eV": -4.65, "lower_mark_eV": -9.1, "upper_mark_eV": -1.0}, "H 1s": {"electrons_per_atom": 0.7, "centre_eV": -4.7, "lower_mark_eV": -8.9, "upper_mark_eV": -2.7}, "O 2p": {"electrons_per_atom": 4.5, "centre_eV": -3.76, "lower_mark_eV": -8.7, "upper_mark_eV": -0.9}, "Cl 3p": {"electrons_per_atom": 5.1, "centre_eV": -2.9, "lower_mark_eV": -6.2, "upper_mark_eV": -1.0}}, "shares_within_0.3_eV_of_the_valence_band_top_percent": {"C 2p": 70, "Cl 3p": 16, "O 2p": 12, "H 1s": 1, "the rest": 1}, "shares_within_0.3_eV_of_the_conduction_band_bottom_percent": {"C 2p": 73, "O 2p": 17, "H 1s": 5, "the rest": 4}, "shares_of_the_highest_filled_state_percent": {"C 2p": 72, "Cl 3p": 19, "O 2p": 8, "the rest": 1}, "shares_of_the_lowest_empty_state_percent": {"C 2p": 73, "O 2p": 17, "H 1s": 5, "the rest": 5}}, "structure": {"cell": {"a": 6.793, "b": 7.276, "c": 12.927, "alpha": 80.6, "beta": 76.17, "gamma": 84.78}, "sites": [["C", "2i", 0.0427, 0.0302, 0.12], ["C", "2i", 0.0528, 0.8434, 0.3862], ["C", "2i", 0.0888, 0.329, 0.1678], ["C", "2i", 0.1146, 0.6682, 0.7764], ["C", "2i", 0.1605, 0.9616, 0.8265], ["C", "2i", 0.1656, 0.1741, 0.1165], ["C", "2i", 0.2152, 0.4932, 0.146], ["C", "2i", 0.2397, 0.811, 0.7733], ["C", "2i", 0.2465, 0.5801, 0.0309], ["C", "2i", 0.2518, 0.4591, 0.3345], ["C", "2i", 0.264, 0.7603, 0.3872], ["C", "2i", 0.2832, 0.5595, 0.2228], ["C", "2i", 0.3553, 0.825, 0.4692], ["C", "2i", 0.4005, 0.729, 0.1995], ["H", "2i", -0.0055, 0.7943, 0.3247], ["H", "2i", 0.0475, 0.1967, 0.5352], ["H", "2i", 0.0582, 0.9949, 0.3686], ["H", "2i", 0.1056, 0.9134, 0.0782], ["H", "2i", 0.0976, 0.6217, 0.0129], ["H", "2i", 0.259, 0.0701, 0.8271], ["H", "2i", 0.2565, 0.7924, 0.5488], ["H", "2i", 0.3224, 0.1676, 0.0723], ["H", "2i", 0.312, 0.4731, 0.9798], ["H", "2i", 0.3416, 0.6984, 0.0097], ["H", "2i", 0.3674, 0.9756, 0.4498], ["H", "2i", 0.3981, 0.8022, 0.7313], ["H", "2i", 0.5049, 0.7559, 0.469], ["O", "2i", 0.2295, 0.2931, 0.359], ["O", "2i", 0.2639, 0.5595, 0.4112], ["O", "2i", 0.4006, 0.814, 0.2844], ["O", "2i", 0.4972, 0.2086, 0.8875], ["Cl", "2i", 0.2211, 0.4776, 0.713]], "relaxed_in": "r²SCAN+rVV10", "starting_structure": "a measured one from the Crystallography Open Database"}, "ground_state": {"method": "r²SCAN+rVV10", "program": "our DFT code", "energy_above_hull_meV_per_atom": 219, "magnetic_order": "none"}, "notes_on_the_results": {"notes": ["The remaining notes are on the crystal's structure and ground state.", "Its volume ends 6% smaller than in the measured structure from which it began. The calculation leaves out thermal and zero-point expansion."]}, "run_times": {"this_property": ["Our DFT code, r²SCAN+rVV10 single point with density of states (64 atoms, 48 k-points, 360-point k-mesh for the density of states): 2.4 min on 16 vCPUs (AMD EPYC)."]}}